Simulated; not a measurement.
{"material": "amorphous SiO₂/largely crystalline HfO₂ with an oxide layer of Ga, at 3.6×10¹⁴ cations/cm²", "family": "thinner and thicker dipole layers between amorphous silica and largely crystalline hafnia", "design": {"dopant": "Ga", "codopant": null, "share": 50, "cations": 4}, "added_cations_1e14_per_cm2": {"Ga": 3.63}, "method": "Learned potentials made this structure. NEP89 quenched the two films, and PET-MAD relaxed them, and then, with every mass set to 25 u, melted the middle of the stack at 5000 K, held it at 3200 K for 4.5 ps, cooled it to 1400 K in 9 ps and then to 100 K, and relaxed it. r²SCAN at 500 eV (PAW, Γ point, dipole correction) then relaxed it for up to 12 steps, towards 0.12 eV/Å. Atoms tagged 0 stayed where the potentials put them, and those tagged 2 moved as one body. The undoped stacks' and crystalline oxides' values were calculated beforehand in the DFT code, with the same PAW files. A threshold shift is the vacuum step of a blank, which is the same stack with a layer of HfO₂, less this stack's. The blank's layer has as many cations as this one. What HSE06 adds to the blank is taken from a blank with eight. No cell was tested for whether bonds still join the silica to the hafnia.", "check_against_measurements": "At this dose the method failed its check. With La, Al and Y, mean shifts from the blank were 0.165 V off, where predicting no shift gives 0.166, though the three came out in the measured order. From the stack with no layer, which wasn't the check's zero, they were 0.05 V off. The measured values were interpolated or scaled from other doses, and the other elements and quantities are unchecked at this one. No measured shift was compared for Ga.", "limits": "There is no silicon channel, gate metal or fixed charge, and the layer was put at the interface by hand. The potentials have no explicit long-range electrostatics. PET-MAD's energies favour large dipoles more than r²SCAN's do, so it probably exaggerates differences between layers. The slab's free faces can set its gap. The melt's height is fixed by an assumed volume for each oxide, which the added thickness mostly repeats.", "note": "This is one small glass. Its step scatters from glass to glass by 0.6 to 1.2 V, depending on the layer, so only the mean of many is a prediction. A state's shares are as the DFT code divides it among the atoms, and another division would give other shares.", "zero_of_the_shifts": "The blank only adds HfO₂ to HfO₂, which should shift nothing, yet its vacuum step lies 0.21 ± 0.05 V from that of the stack with no layer, for an unknown cause. So the zero of these shifts is unsure by about that much, and those from the blank were mostly more negative than the measured ones.", "threshold_shift_of_all_cells_V": {"mean": 0.1, "standard_error": 0.074, "cells": 126, "mean_from_the_stack_with_no_layer": 0.311}, "left_out_of_the_mean_because": "the gap was under 0.2 eV", "r2SCAN": {"vacuum_step_hafnia_less_silica_eV": -3.657, "slab_gap_eV": 0.053, "highest_filled_state_shares": {"O": 0.94, "Si": 0.04, "Hf": 0.01, "Ga": 0.01}, "lowest_empty_state_shares": {"O": 0.45, "Si": 0.01, "Hf": 0.51, "Ga": 0.03}, "threshold_shift_V": 1.771, "largest_force_left_eV_per_angstrom": 0.055, "dopants": {"Ga": {"effective_coordination_number": 4.0, "oxygen_bond_angstrom": 1.879, "share_of_its_oxygens_on_Si": 0.6, "share_of_its_oxygens_on_Hf": 0.6}}, "Si_O_Si_bridges": 40, "oxygens_on_one_Si": 16, "O_O_bonds": 0}, "structure_from_the_learned_potentials": {"cell_angstrom": [10.5, 10.5, 28.0], "elements": "O O Si O Si Si Si O O O O Si O O O O O O O Si O Si O Si O Si Si O O Si O Si O O O O O Si O O Si O Si Si O O Si O O O O Si Si O O O Si O Si O O O O O O O O Si O Si Si O Hf O O Hf O Hf O O Hf O Hf O O O O O Hf Hf O O Hf O O O O Hf O O Hf O O O O O O O Hf Hf O O O O Hf O Hf O Hf Hf O O Hf Hf Hf O O Hf O O Hf O Hf O O O O Hf O Hf O O O O Ga O O Ga Ga O O Ga O O", "tags": "0111000110110110100101010110110110111100010001011111101100011000100111012211111112222121122112112121121111221221212222211222112122222111221121211111111111", "positions_angstrom": [[1.367, 3.552, 9.091], [1.318, 5.246, 12.668], [7.101, 4.558, 9.498], [3.096, 3.851, 14.184], [2.68, 0.043, 7.296], [1.785, 3.06, 7.595], [7.221, 2.867, 5.98], [4.203, 9.339, 13.097], [8.034, 9.051, 11.626], [1.906, 1.447, 7.528], [5.65, 9.811, 11.07], [3.85, 7.988, 12.207], [5.672, 4.278, 8.683], [6.846, 8.108, 13.982], [3.878, 4.726, 11.818], [3.459, 10.0, 8.642], [2.35, 0.965, 13.738], [0.466, 3.497, 6.67], [2.461, 7.602, 8.622], [0.269, 3.171, 15.775], [6.526, 1.433, 5.579], [9.208, 8.66, 12.68], [8.234, 2.994, 7.332], [7.188, 10.022, 10.63], [9.153, 5.465, 6.602], [5.336, 5.412, 11.988], [8.669, 2.073, 10.765], [6.089, 9.77, 6.813], [7.414, 1.08, 10.95], [5.055, 0.038, 12.376], [8.081, 5.749, 8.921], [0.371, 10.267, 10.648], [9.864, 1.031, 10.324], [5.876, 3.805, 6.193], [9.287, 9.118, 14.282], [10.48, 9.346, 11.959], [6.466, 5.08, 10.904], [2.546, 4.234, 12.588], [10.291, 7.312, 7.915], [7.688, 7.738, 7.39], [4.943, 3.433, 7.504], [4.442, 9.108, 15.893], [8.811, 6.591, 7.723], [9.366, 3.856, 6.45], [3.839, 0.305, 6.148], [3.407, 8.417, 10.745], [5.399, 0.698, 6.545], [2.035, 2.858, 11.958], [9.056, 2.662, 12.232], [7.228, 2.759, 14.244], [2.741, 7.421, 13.223], [8.722, 3.122, 13.715], [6.411, 1.435, 14.723], [5.242, 8.067, 8.603], [8.105, 3.32, 9.907], [9.852, 2.448, 14.685], [3.756, 8.474, 9.174], [8.5, 3.417, 5.06], [6.584, 8.789, 7.98], [4.136, 1.274, 11.92], [9.189, 7.009, 12.909], [1.533, 9.385, 7.0], [3.312, 3.668, 7.293], [7.314, 9.8, 9.029], [6.172, 0.514, 13.426], [0.505, 9.265, 9.392], [5.182, 1.82, 7.735], [9.767, 8.133, 15.492], [6.013, 5.089, 13.42], [2.521, 1.34, 12.161], [1.046, 8.33, 8.178], [1.785, 0.391, 11.113], [8.394, 9.687, 21.405], [4.896, 0.622, 22.932], [0.029, 6.42, 17.983], [1.392, 0.222, 17.604], [9.656, 8.97, 16.904], [6.816, 3.043, 18.848], [6.73, 9.124, 17.147], [5.031, 9.59, 19.146], [10.182, 2.67, 18.9], [10.141, 5.555, 21.124], [1.389, 4.436, 21.409], [3.144, 0.299, 21.121], [3.142, 5.546, 21.114], [0.658, 7.396, 14.97], [10.144, 0.304, 21.113], [4.894, 3.875, 19.14], [7.398, 6.246, 14.166], [6.643, 7.022, 22.506], [1.391, 0.621, 22.934], [3.431, 4.103, 17.043], [2.725, 8.201, 15.058], [1.389, 3.063, 22.883], [4.903, 1.637, 15.448], [8.396, 1.708, 19.028], [4.888, 3.064, 22.887], [8.865, 5.485, 17.534], [3.141, 3.02, 20.927], [8.358, 9.456, 19.218], [4.914, 0.028, 17.385], [8.39, 5.875, 22.94], [1.385, 1.643, 19.141], [9.883, 3.642, 17.081], [1.089, 9.36, 19.03], [1.365, 4.128, 19.236], [10.142, 8.278, 20.926], [6.642, 8.276, 20.922], [6.481, 8.091, 18.915], [10.143, 7.025, 22.511], [4.893, 5.873, 22.928], [5.143, 6.708, 18.605], [10.144, 3.028, 20.926], [8.557, 4.246, 19.254], [3.144, 7.02, 22.502], [3.143, 8.272, 20.918], [10.144, 1.771, 22.507], [6.644, 0.303, 21.115], [6.644, 1.769, 22.511], [2.934, 3.005, 18.804], [10.082, 1.05, 17.369], [8.394, 0.621, 22.933], [1.393, 9.686, 21.404], [3.143, 1.769, 22.511], [10.001, 8.103, 18.826], [6.275, 1.332, 17.957], [8.392, 8.316, 22.879], [5.067, 5.384, 17.242], [4.892, 8.314, 22.876], [8.395, 3.063, 22.881], [4.892, 4.432, 21.408], [6.644, 5.551, 21.117], [8.393, 4.438, 21.411], [1.824, 9.645, 16.027], [6.129, 6.457, 15.88], [8.126, 6.934, 18.674], [1.395, 8.315, 22.877], [4.894, 9.686, 21.405], [3.337, 6.513, 16.008], [8.223, 0.25, 17.54], [1.395, 5.874, 22.935], [1.625, 2.323, 16.141], [6.638, 3.024, 20.93], [8.925, 4.736, 13.918], [0.041, 5.882, 13.742], [5.105, 7.013, 11.986], [7.383, 0.671, 15.749], [3.128, 2.065, 14.933], [2.536, 4.933, 15.641], [3.328, 1.115, 17.766], [6.862, 4.391, 17.31], [6.068, 8.328, 15.566], [0.754, 4.685, 15.292], [8.81, 6.76, 15.754]]}, "structure_after_r2SCAN": {"cell_angstrom": [10.5, 10.5, 28.0], "elements": "O O Si O Si Si Si O O O O Si O O O O O O O Si O Si O Si O Si Si O O Si O Si O O O O O Si O O Si O Si Si O O Si O O O O Si Si O O O Si O Si O O O O O O O O Si O Si Si O Hf O O Hf O Hf O O Hf O Hf O O O O O Hf Hf O O Hf O O O O Hf O O Hf O O O O O O O Hf Hf O O O O Hf O Hf O Hf Hf O O Hf Hf Hf O O Hf O O Hf O Hf O O O O Hf O Hf O O O O Ga O O Ga Ga O O Ga O O", "tags": "0111000110110110100101010110110110111100010001011111101100011000100111012211111112222121122112112121121111221221212222211222112122222111221121211111111111", "positions_angstrom": [[1.367, 3.552, 9.091], [1.345, 5.399, 12.501], [7.112, 4.552, 9.466], [3.142, 4.072, 14.063], [2.68, 0.043, 7.296], [1.785, 3.06, 7.595], [7.221, 2.867, 5.98], [4.199, 9.416, 13.08], [8.167, 9.175, 11.563], [1.906, 1.447, 7.528], [5.723, 9.839, 11.118], [3.971, 8.016, 12.167], [5.672, 4.278, 8.683], [6.959, 8.33, 13.853], [3.957, 4.908, 11.736], [3.459, 10.0, 8.642], [2.42, 1.122, 13.646], [0.466, 3.497, 6.67], [2.461, 7.602, 8.622], [0.35, 3.463, 15.677], [6.526, 1.433, 5.579], [9.324, 8.849, 12.632], [8.234, 2.994, 7.332], [7.237, 10.096, 10.608], [9.153, 5.465, 6.602], [5.434, 5.528, 11.948], [8.731, 2.126, 10.709], [6.089, 9.77, 6.813], [7.459, 1.148, 10.946], [5.088, 0.125, 12.358], [8.081, 5.749, 8.921], [0.452, 10.352, 10.578], [9.891, 1.06, 10.274], [5.876, 3.805, 6.193], [9.379, 9.349, 14.22], [10.627, 9.497, 11.956], [6.555, 5.051, 10.926], [2.597, 4.416, 12.442], [10.291, 7.312, 7.915], [7.688, 7.738, 7.39], [4.943, 3.433, 7.504], [4.623, 9.38, 15.796], [8.811, 6.591, 7.723], [9.366, 3.856, 6.45], [3.839, 0.305, 6.148], [3.419, 8.454, 10.753], [5.399, 0.698, 6.545], [2.137, 3.003, 11.876], [9.156, 2.753, 12.16], [7.272, 2.946, 14.069], [2.982, 7.357, 13.249], [8.788, 3.309, 13.597], [6.45, 1.664, 14.626], [5.242, 8.067, 8.603], [8.13, 3.335, 9.854], [9.908, 2.709, 14.631], [3.756, 8.474, 9.174], [8.5, 3.417, 5.06], [6.584, 8.789, 7.98], [4.204, 1.356, 11.84], [9.303, 7.205, 12.877], [1.533, 9.385, 7.0], [3.312, 3.668, 7.293], [7.314, 9.8, 9.029], [6.168, 0.621, 13.435], [0.505, 9.265, 9.392], [5.182, 1.82, 7.735], [9.927, 8.374, 15.403], [6.044, 5.317, 13.438], [2.588, 1.48, 12.047], [1.046, 8.33, 8.178], [1.86, 0.519, 11.01], [8.455, 10.006, 21.302], [4.957, 0.942, 22.829], [0.108, 6.704, 17.926], [1.474, 0.531, 17.515], [9.818, 9.232, 16.808], [6.867, 3.354, 18.739], [6.861, 9.424, 17.068], [5.11, 9.888, 19.042], [10.254, 2.973, 18.802], [10.202, 5.874, 21.02], [1.45, 4.755, 21.306], [3.205, 0.618, 21.017], [3.203, 5.866, 21.011], [0.833, 7.697, 14.868], [10.205, 0.624, 21.009], [4.957, 4.195, 19.053], [7.491, 6.468, 14.085], [6.704, 7.342, 22.402], [1.452, 0.94, 22.83], [3.505, 4.409, 16.929], [2.925, 8.494, 14.928], [1.45, 3.383, 22.78], [4.954, 1.907, 15.356], [8.454, 2.032, 18.938], [4.949, 3.384, 22.784], [8.939, 5.795, 17.451], [3.202, 3.34, 20.824], [8.44, 9.773, 19.13], [4.971, 0.331, 17.273], [8.452, 6.194, 22.836], [1.459, 1.966, 19.044], [9.978, 3.954, 16.986], [1.163, 9.697, 18.973], [1.43, 4.442, 19.138], [10.203, 8.597, 20.823], [6.703, 8.595, 20.819], [6.558, 8.393, 18.81], [10.204, 7.344, 22.408], [4.954, 6.193, 22.825], [5.242, 6.994, 18.517], [10.205, 3.348, 20.822], [8.618, 4.555, 19.162], [3.204, 7.339, 22.399], [3.204, 8.592, 20.815], [10.205, 2.091, 22.404], [6.705, 0.623, 21.012], [6.705, 2.089, 22.407], [3.005, 3.334, 18.685], [10.15, 1.336, 17.301], [8.455, 0.941, 22.83], [1.454, 10.006, 21.301], [3.204, 2.089, 22.408], [10.092, 8.407, 18.724], [6.334, 1.628, 17.875], [8.453, 8.636, 22.776], [5.143, 5.708, 17.12], [4.953, 8.634, 22.773], [8.456, 3.382, 22.778], [4.953, 4.751, 21.305], [6.705, 5.87, 21.014], [8.454, 4.758, 21.308], [2.075, 9.901, 16.043], [6.31, 6.775, 15.845], [8.22, 7.252, 18.592], [1.456, 8.634, 22.774], [4.955, 10.005, 21.301], [3.508, 6.797, 15.912], [8.285, 0.572, 17.47], [1.456, 6.193, 22.831], [1.683, 2.579, 16.049], [6.699, 3.344, 20.827], [8.975, 4.93, 13.791], [0.14, 6.074, 13.622], [5.287, 7.146, 11.859], [7.436, 0.962, 15.681], [3.164, 2.294, 14.8], [2.668, 5.236, 15.471], [3.42, 1.437, 17.711], [6.936, 4.677, 17.204], [6.266, 8.643, 15.458], [0.859, 4.964, 15.174], [8.966, 7.005, 15.662]]}, "run_times": ["melt and quench of 2 cells with the learned potential PET-MAD, 64 runs (154 atoms): 1,950 to 4,652 s each on 4 vCPUs (AMD EPYC, Intel Xeon).", "r²SCAN relaxation, 128 runs (154 atoms): 86 to 663 s each on 16 vCPUs (AMD EPYC, Intel Xeon).", "HSE06 single point, 4 runs (154 atoms): 330 to 685 s each on 16 vCPUs (AMD EPYC, Intel Xeon)."]}